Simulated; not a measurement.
{"formula": "CoNbTe2", "space_group": "P2_1/c", "property": "electric field gradients and quadrupole couplings", "method": {"name": "r²SCAN+rVV10", "program": "dft", "known_error": "In our tests on 74 crystals, none a known magnet or with a U, 83 quadrupole couplings lay typically 10% from the measured ones, but small ones can be far off, and in four salts with nearly degenerate d orbitals Fe's Mössbauer splittings were mostly 1.6 to 3 times too large."}, "notes": ["The gradients are for atoms at rest. Vzz is the tensor's principal value of largest size. A coupling is the size of eQVzz/h, for the isotope's tabulated quadrupole moment Q (Stone, IAEA, INDC(NDS)-0833, 2021). A site's number counts its element's sites in the structure's order.", "Spin–orbit coupling is left out, which can move the gradients at and beside Te. In our tests it moved some heavy elements' by next to nothing, and Bi's in Bi₂Se₃ by over half.", "The gradients are those of the magnetic state, whose order, uneven filling of the orbitals or slight distortion can give a site a gradient or an asymmetry that the structure's symmetry forbids. Where it makes a site's atoms differ, the largest is given. An NQR line leaves out the hyperfine field of that order, which would split it.", "The remaining notes are on the crystal's structure and ground state.", "A real form can lie above another if it is made at high pressure or temperature. DFT can also misrank two forms, as r²SCAN puts rutile above anatase, and hcp Co above bcc.", "r²SCAN+rVV10 can give a metal moments that are too large, or that the real one lacks, and can choose the wrong order."], "caution": "Some of these results are doubtful; see the notes after them.", "values": {"sites": {"Co": {"Vzz_1e21_V_per_m2": 5.52, "asymmetry": 0.76, "isotope": "59Co", "quadrupole_coupling_size_MHz": 56.0, "highest_NQR_line_MHz": 11.3}, "Nb": {"Vzz_1e21_V_per_m2": 8.96, "asymmetry": 0.26, "Vzz_axis": "at 87° to its shortest bond (to Co)", "isotope": "93Nb", "quadrupole_coupling_size_MHz": 69.3, "highest_NQR_line_MHz": 11.5}, "Te1": {"Vzz_1e21_V_per_m2": 16.5, "asymmetry": 0.36}, "Te2": {"Vzz_1e21_V_per_m2": 14.4, "asymmetry": 0.75}}}, "structure": {"cell": {"a": 8.267, "b": 6.293, "c": 7.872, "beta": 117.22}, "sites": [["Co", "4e", 0.1122, 0.1487, 0.0575], ["Nb", "4e", 0.0139, 0.5166, 0.8052], ["Te", "4e", 0.2239, 0.7438, 0.634], ["Te", "4e", 0.3167, 0.2489, 0.9085]], "relaxed_in": "r²SCAN+rVV10", "starting_structure": "a measured one from the Crystallography Open Database"}, "ground_state": {"method": "r²SCAN+rVV10", "program": "dft", "energy_above_hull_meV_per_atom": 76, "magnetic_order": "antiferromagnetic"}, "notes_on_the_results": {"notes": ["By Löwdin's projections, Nb's d orbitals hold 4.42 electrons, and dxy + dx²−y² − (dxz + dyz)/2 − dz² is +0.18, with z along the axis of Vzz. These counts move charge from anions to cations, so they compare only between sites with like neighbours, and to about 0.03 electron. A positive imbalance makes Vzz more positive, but uneven p orbitals, which aren't counted, often outweigh it.", "At Co, Te1 and Te2, a coarser mesh of k-points may change the gradient by up to a quarter, or by 0.04 × 10²¹ V/m² where it is small.", "The remaining notes are on the crystal's structure and ground state.", "The crystal lies 76 meV per atom above another structure of this formula, one built by analogy with a form of CoTaTe₂, in space group P3m1."]}, "run_times": {"this_property": ["r²SCAN+rVV10 single point with electric field gradients, 2 runs (16 atoms, spin-polarised): 2.8 min (240 k-points) and 6.7 min (560 k-points) on 16 vCPUs (AMD EPYC).", "r²SCAN+rVV10 single point (16 atoms, 240 k-points, spin-polarised): 3.3 min on 16 vCPUs (AMD EPYC).", "Together these used 3.4 vCPU-hours."]}}